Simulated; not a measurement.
{"formula": "Y4FeGa6Ge6", "space_group": "Im-3m", "property": "Bader charges", "method": {"name": "r²SCAN, with Bader's analysis of the density", "program": "our DFT code", "known_error": "In our tests on over 100 crystals, our DFT code's and VASP's mean charges of an element differed by 0.01 e in the median, and by about 0.3 e at most, in perchlorates, where our DFT code's match a calculation with all the electrons."}, "notes": ["A Bader charge is not an oxidation state: in a salt it's usually smaller, and in an alloy it also counts how the atoms share the space.", "Our own script averages the atoms' charges, and gives any maximum of the density on a bond between two like atoms of a non-metal or metalloid to those atoms.", "Electrons between the atoms, as in an electride, count as an atom's unless the density has a maximum there.", "The remaining notes are on the crystal's structure and ground state.", "r²SCAN puts the magnetic metals Cr, Fe and Co too low in energy beside many of their compounds, so one that has been made can seem unstable, most of all where that element is among its competing phases.", "r²SCAN can give a metal moments that are too large, or that the real one lacks, and can choose the wrong order."], "structure": {"cell": {"a": 8.594}, "sites": [["Y", "8c", 0.25, 0.25, 0.25], ["Fe", "2a", 0, 0, 0], ["Ga", "12d", 0.25, 0, 0.5], ["Ge", "12e", 0.2916, 0, 0]], "relaxed_in": "r²SCAN", "starting_structure": "a calculated one from the Materials Project"}, "values": {"mean_charges_e": {"Y": 1.6, "Fe": 0.14, "Ga": -0.32, "Ge": -0.77}, "mean_basin_volumes_Å3": {"Y": 15.3, "Fe": 13.6, "Ga": 18.6, "Ge": 21.9}}, "ground_state": {"method": "r²SCAN", "program": "our DFT code", "energy_above_hull_meV_per_atom": 79, "magnetic_order": "antiferromagnetic"}, "run_times": {"this_property": ["Our DFT code, r²SCAN single point with Bader charges (34 atoms, 128 k-points, spin-polarised): 54 s on 16 vCPUs (Intel Xeon)."]}}